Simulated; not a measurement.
{"material": "amorphous As₃₆Ga₂₈Se₃₆", "nominal_atomic_percent": {"As": 36.0, "Ga": 28.0, "Se": 36.0}, "how_its_cells_were_made": "A learned potential (a NEP) cooled 6 melts of about 100 atoms (starting temperature 1200 K) at 0.7 K/ps, under 0.3 GPa, and another, PET-MAD, annealed them. VASP, in r²SCAN+rVV10 without spin, then relaxed each glass's atoms and volume at 0 K. The melts were cooled under a load, which was chosen to bring six trial glasses near their measured densities. So fast a quench leaves more disorder than a real glass has, and the composition may really crystallise or unmix.", "cell": "Number 4 of 6. One cell's values scatter about the glass's.", "atoms_in_the_cell": {"As": 36, "Ga": 28, "Se": 36}, "structure": {"method": "A learned potential's quench, last relaxed in r²SCAN+rVV10 by our DFT code.", "cubic_cell_side_angstrom": 13.75, "positions_angstrom": {"As": [[11.13, 7.97, 0.43], [0.78, 8.97, 7.91], [6.4, 6.75, 10.5], [2.2, 8.73, 5.93], [0.26, 13.24, 8.68], [11.62, 9.6, 2.25], [12.0, 10.78, 10.97], [7.65, 2.49, 6.63], [3.08, 0.29, 6.36], [6.77, 10.2, 1.44], [13.36, 8.22, 3.36], [8.86, 10.71, 8.67], [13.15, 2.93, 8.3], [0.78, 10.1, 4.42], [2.74, 9.13, 9.36], [7.55, 12.38, 2.37], [1.28, 4.55, 8.23], [4.74, 3.62, 8.23], [2.4, 1.99, 11.4], [2.35, 0.75, 9.29], [12.83, 6.22, 0.85], [11.34, 10.93, 8.6], [7.25, 2.64, 0.51], [3.66, 11.23, 8.38], [4.4, 5.66, 9.62], [3.71, 12.75, 10.33], [1.7, 12.11, 7.03], [10.32, 8.84, 7.88], [0.51, 11.29, 10.2], [8.32, 2.31, 12.1], [2.59, 10.31, 2.74], [7.05, 3.2, 8.86], [1.09, 7.33, 1.64], [4.05, 7.52, 7.89], [9.08, 7.16, 1.45], [1.88, 12.31, 11.98]], "Ga": [[5.39, 11.03, 13.32], [4.15, 13.26, 4.16], [10.57, 2.26, 13.08], [3.0, 4.14, 0.47], [1.24, 9.62, 0.74], [6.97, 4.53, 5.59], [7.02, 8.15, 5.82], [7.58, 11.55, 4.68], [6.41, 5.72, 12.72], [12.96, 3.95, 1.91], [10.56, 13.38, 4.39], [8.83, 13.19, 8.42], [11.19, 4.31, 7.82], [0.12, 6.67, 8.52], [13.4, 6.25, 5.02], [10.56, 7.62, 10.02], [0.17, 2.03, 12.41], [10.98, 12.98, 11.24], [6.27, 0.57, 1.43], [8.21, 10.37, 11.0], [7.36, 0.09, 11.65], [5.33, 6.04, 2.45], [9.21, 4.81, 2.0], [2.28, 4.28, 10.44], [13.36, 5.65, 12.32], [5.05, 9.84, 3.2], [13.37, 2.12, 5.97], [7.78, 5.5, 8.89]], "Se": [[2.06, 5.7, 12.47], [12.79, 0.16, 4.65], [6.0, 8.89, 7.86], [8.66, 9.46, 4.69], [12.98, 7.43, 10.74], [10.01, 2.85, 6.33], [13.03, 10.99, 0.91], [8.96, 12.19, 12.47], [1.96, 6.5, 5.17], [4.64, 4.51, 6.01], [5.83, 10.14, 11.17], [12.73, 4.08, 4.29], [8.72, 13.33, 5.87], [10.53, 0.75, 9.45], [12.18, 0.38, 13.09], [7.11, 4.42, 3.16], [3.41, 4.64, 2.69], [1.95, 2.03, 5.3], [11.97, 6.55, 6.93], [8.8, 5.49, 13.39], [5.24, 3.49, 13.01], [9.93, 12.77, 2.17], [6.66, 13.52, 9.35], [2.86, 10.21, 12.77], [5.34, 7.28, 0.44], [5.22, 11.3, 5.19], [8.34, 6.27, 6.55], [12.25, 3.6, 11.65], [1.0, 2.57, 0.95], [2.62, 12.63, 2.43], [5.29, 13.48, 13.12], [10.72, 2.89, 1.73], [5.11, 7.66, 4.3], [9.09, 8.31, 11.75], [10.03, 5.21, 9.78], [5.26, 1.41, 3.4]]}}, "density": {"method": "The volume that VASP's r²SCAN+rVV10 gave after the learned potential's quench.", "known_error": "It was about 4% under the measured density in 32 chalcogenide glasses and films.", "g_per_cm3": 4.79}, "thermal_conductivity": {"method": "Calculated by the harmonic theory of Allen and Feldman, in r²SCAN+rVV10 without spin, by our plane-wave PAW DFT code. That relaxed the cell's atoms again at its volume, to 0.003 eV/Å, and found its force constants by perturbation theory, at 420 eV and Γ. They were interpolated to 4×4×4 wavevectors. The long-ranged forces of the Born charges are left out in this cell, where the filled and empty levels at that k-point, which may be a defect's, lie within 0.5 eV, and the levels there are smeared by 0.05 eV. A mode's diffusivity sums its couplings to the others by the heat flux, and we gave that sum's delta function a Gaussian's standard deviation of 0.5 meV, which is four spacings of the lower half of the modes. The modes have Bose–Einstein statistics, and the structure is frozen at every temperature. Anharmonicity, the long free paths of sound waves, any electrons' heat and a film's interfaces are left out.", "known_error": "It usually reads low, and it failed its check on changes. For about 35 chalcogenide glasses and films at room temperature, it gave a median of about 0.75 of the measured value, and 0.6 to 1.15 for eight in ten. Most bulk selenides read about 0.7, as did Ge₂Sb₂Te₅, the best-measured film, while one laboratory's films and two Te-rich glasses mostly read high. It followed the changes among bulk Ge–Ga–Se glasses, but among like tellurides it did worse than assuming none. Other temperatures are unchecked, and many such glasses soften or crystallise below 600 K.", "at_300_k_w_per_m_k": 0.211, "along_x_y_and_z_at_300_k_w_per_m_k": [0.22, 0.207, 0.207], "by_temperature_w_per_m_k": {"100 K": 0.183, "150 K": 0.199, "200 K": 0.206, "250 K": 0.209, "300 K": 0.211, "400 K": 0.213, "500 K": 0.214, "600 K": 0.215}}, "run_times": ["r²SCAN+rVV10 relaxation, perturbation theory and Allen–Feldman sums in our DFT code (100 atoms): 2,878 s on 16 vCPUs (AMD EPYC)."]}